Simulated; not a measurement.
{"formula": "Ir2Zn5Ga", "space_group": "Immm", "property": "electric field gradients and quadrupole couplings", "method": {"name": "r²SCAN", "program": "dft", "known_error": "These runs use's own PAW data, which differ from the ground state's."}, "notes": ["The gradients are for atoms at rest. Vzz is the tensor's principal value of largest size. A coupling is the size of eQVzz/h, for the isotope's tabulated quadrupole moment Q (Stone, IAEA, INDC(NDS)-0833, 2021). A site's number counts its element's sites in the structure's order.", "Spin–orbit coupling is left out, which can move the gradients at and beside Ir. In our tests it moved some heavy elements' by next to nothing, and Bi's in Bi₂Se₃ by over half."], "caution": "Some of these results are doubtful; see the notes after them.", "structure": {"cell": {"a": 4.102, "b": 7.728, "c": 7.859}, "sites": [["Ir", "4i", 0, 0, 0.3197], ["Zn", "2a", 0, 0, 0], ["Zn", "8l", 0, 0.3322, 0.3173], ["Ga", "2d", 0.5, 0, 0.5]], "relaxed_in": "r²SCAN", "starting_structure": "a calculated one from the Alexandria database"}, "values": {"sites": {"Ir": {"Vzz_1e21_V_per_m2": -11.9, "asymmetry": 0.4, "Vzz_axis": "along c (towards a neighbouring Zn)", "isotope": "191Ir", "quadrupole_coupling_size_MHz": 236, "highest_NQR_line_MHz": 121}, "Zn1": {"Vzz_1e21_V_per_m2": -14.2, "asymmetry": 0.51, "isotope": "67Zn", "quadrupole_coupling_size_MHz": 41.9, "highest_NQR_line_MHz": 12.0}, "Zn2": {"Vzz_1e21_V_per_m2": 7.98, "asymmetry": 0.16, "isotope": "67Zn", "quadrupole_coupling_size_MHz": 23.5, "highest_NQR_line_MHz": 7.03}, "Ga": {"Vzz_1e21_V_per_m2": 20.2, "asymmetry": 0.57, "isotope": "69Ga", "quadrupole_coupling_size_MHz": 83.6, "highest_NQR_line_MHz": 44.0}}}, "ground_state": {"method": "r²SCAN", "program": "dft", "energy_above_hull_meV_per_atom": 75, "magnetic_order": "none"}, "notes_on_the_results": {"notes": ["By Löwdin's projections in the DFT code, Ir's d orbitals hold 8.49 electrons, and dxy + dx²−y² − (dxz + dyz)/2 − dz² is +0.08, with z along the axis of Vzz. These counts move charge from anions to cations, so they compare only between sites with like neighbours, and to about 0.03 electron. A positive imbalance makes Vzz more positive, but uneven p orbitals, which aren't counted, often outweigh it.", "The gradient at Ir is less sure than the known error says.", "At Zn1, Zn2 and Ga, a coarser mesh of k-points may change the gradient by up to a quarter, or by 0.04 × 10²¹ V/m² where it is small."]}, "run_times": {"this_property": ["r²SCAN single point with electric field gradients (8 atoms, 3,993 k-points): 61 s on 4 vCPUs (Intel Xeon).", "r²SCAN single point with electric field gradients on a coarser k-mesh as a check (8 atoms, 1,600 k-points): 56 s on 4 vCPUs (Intel Xeon).", "r²SCAN single point (8 atoms, 768 k-points): 37 s on 4 vCPUs (AMD EPYC).", "Together these used 10 vCPU-minutes."]}}